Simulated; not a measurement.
{"material": "amorphous La₀.₈Sc₀.₂O₁.₅ on monolayer MoS₂", "family": "amorphous insulators on monolayer channels", "design": {"channel": "MoS2", "host": "La", "guest": "Sc", "share": 0.2, "nitrogen": 0}, "what": "one periodic stack of amorphous La₀.₈Sc₀.₂O₁.₅ and monolayer MoS₂, with two interfaces", "formula": "La32Mo12Sc8H8O64S24", "method": "A stack is periodic, with one perfect trigonal prismatic sheet of 12 formula units between the two faces of a film of the insulator. The film was melted and quenched alone by the learned potential PET-MAD, with every mass set to 25 u, and four hydrogens on each face, which extra anions balance (two H₂O in an oxide). Restraints kept it within 21 Å, the anions apart, and each hydrogen on an anion near its face. That potential, with D3's dispersion, laid the sheet on the film and set the stack's height. Then r²SCAN+rVV10 relaxed its atoms for up to about eight steps at Γ, and r²SCAN at one other k-point lined up the sheet and the film's middle by the potentials at their atoms. The insulator's edges are medians over 6 cells of the glass alone, which PET-MAD quenched and r²SCAN relaxed. They are from PBE0 with 1/ε∞ of exact exchange, in one snapshot of PET-MAD's zero-point and 300 K vibrations. The sheet is cut from the 2H crystal, as r²SCAN+rVV10 relaxes that. Its edges are the free sheet's in HSE06, each moved as spin–orbit coupling moves r²SCAN's. The code is our DFT code, but for the crystal, the spin–orbit shifts and the glass's ε∞, which are VASP's.", "check_against_measurements": {"summary": "This method failed its check, against 20 barriers for holes by photoemission on MoS₂ and WS₂ of one or more layers. A change of insulator was 1.31 eV off (root mean square), where 0.5 was allowed and predicting no change gives 1.28. The values were 1.0 eV off, and the worst, one each of TiO₂ and ZnO, 2.5 eV. Three changes of channel on silica were 0.95 eV off, against 0.57. Six conduction edges by internal photoemission were from 0.4 eV too low to 1.4 eV too high. These figures are from before hydrogen was tethered to the anions in the melt. The channel's gap, which the barrier for electrons subtracts, is unchecked, as are the density, the permittivity and the bonds.", "properties": {}}, "caveats": ["The barriers rest on the dipoles of the film's faces, which the potential and the assumed amount of hydrogen set, and the standard errors leave that out. The potential feels no long-range field, and nothing keeps a film unpolarised. So a stack's barriers are for the film's middle, between faces whose own can differ by 2 eV. An insulator that is grown on a sheet may meet it quite differently, and its screening of the sheet's gap isn't included.", "A stack has a gap if r²SCAN gives it over 0.3 eV at its one k-point. The others are averaged in, and the mean is unsound if they are the majority.", "By our own rule, a cell is partly crystallised if its cations' strongest Bragg peak is over half a perfect crystal's. Glassy ones have 0.15 to 0.4 of it, and some lie between.", "The hybrid's gaps of these glasses can miss those of real films by about 2 eV either way. Silica's is 9.9 eV against a measured 8.9 (Afanas'ev and Stesmans, 2000).", "The quick quench leaves defects in some films, such as molecules of water, or silicon with under four anions."], "this_stack": {"electron_barrier_ev": 3.838, "hole_barrier_ev": -0.601, "r2scan_gap_at_one_k_point_ev": 0.729}, "mean_of_all_stacks": {"electron_barrier_ev": 3.79, "hole_barrier_ev": -0.552, "percent_with_a_gap": 93.333}, "partly_crystallised": false, "strongest_bragg_peak_of_the_cations": 0.475, "closest_pair_across_without_hydrogen": {"atoms": "S–O", "angstrom": 2.92}, "hydrogens_on_no_anion": 0, "oxygens_with_two_or_more_hydrogens": 0, "quench_ps": 14.7, "structure_from_learned_potential": {"lattice_angstrom": [[11.0, 0.0, 0.0], [-5.5, 9.526, 0.0], [0.0, 0.0, 25.794]], "sites_fractional": [["Mo", 0.1784, 0.6526, 0.0591], ["S", 0.8434, 0.3185, 0.9995], ["S", 0.8461, 0.3217, 0.1206], ["Mo", 0.3442, 0.9861, 0.0608], ["S", 0.0117, 0.6533, 0.9987], ["S", 0.0111, 0.6518, 0.1182], ["Mo", 0.1768, 0.1524, 0.0582], ["S", 0.8442, 0.821, 0.999], ["S", 0.8439, 0.8207, 0.1194], ["Mo", 0.345, 0.4872, 0.0585], ["S", 0.0098, 0.1532, 0.9987], ["S", 0.0127, 0.1539, 0.1191], ["Mo", 0.5122, 0.8205, 0.0601], ["S", 0.1767, 0.4858, 0.9986], ["S", 0.1786, 0.4855, 0.1193], ["Mo", 0.5132, 0.32, 0.0589], ["S", 0.1792, 0.9862, 0.999], ["S", 0.1769, 0.988, 0.1195], ["Mo", 0.6774, 0.6543, 0.0593], ["S", 0.3453, 0.3199, 0.998], ["S", 0.3447, 0.3184, 0.1168], ["Mo", 0.8443, 0.9873, 0.0594], ["S", 0.5121, 0.6557, 0.999], ["S", 0.5104, 0.6523, 0.1196], ["Mo", 0.6794, 0.1531, 0.0609], ["S", 0.3462, 0.8216, 0.0001], ["S", 0.3442, 0.8191, 0.1205], ["Mo", 0.8444, 0.4857, 0.0591], ["S", 0.5128, 0.1508, 0.0011], ["S", 0.5117, 0.154, 0.1205], ["Mo", 0.0109, 0.8201, 0.059], ["S", 0.6797, 0.4888, 0.9992], ["S", 0.6786, 0.4883, 0.1192], ["Mo", 0.0106, 0.3197, 0.0594], ["S", 0.6776, 0.9872, 0.9999], ["S", 0.679, 0.9862, 0.1207], ["La", 0.1346, 0.0237, 0.7879], ["O", 0.7411, 0.147, 0.4886], ["La", 0.1161, 0.7141, 0.44], ["O", 0.4405, 0.4796, 0.6114], ["La", 0.4869, 0.3967, 0.425], ["O", 0.5788, 0.4179, 0.7778], ["O", 0.2622, 0.0356, 0.701], ["O", 0.3822, 0.2655, 0.3394], ["O", 0.4506, 0.9816, 0.6018], ["O", 0.5329, 0.5462, 0.5006], ["O", 0.5918, 0.3063, 0.4823], ["Sc", 0.1818, 0.4468, 0.3886], ["O", 0.6097, 0.7209, 0.6728], ["La", 0.8447, 0.5229, 0.2425], ["O", 0.7663, 0.129, 0.6567], ["O", 0.9359, 0.0136, 0.4571], ["O", 0.7443, 0.6534, 0.2751], ["La", 0.3925, 0.0301, 0.887], ["O", 0.3203, 0.4017, 0.2265], ["La", 0.76, 0.9602, 0.7057], ["O", 0.8836, 0.918, 0.6451], ["Sc", 0.4034, 0.1049, 0.6416], ["La", 0.2051, 0.4539, 0.6067], ["O", 0.3719, 0.6743, 0.574], ["La", 0.5541, 0.3851, 0.5637], ["O", 0.8558, 0.6248, 0.4498], ["O", 0.8395, 0.3214, 0.2858], ["La", 0.4806, 0.0656, 0.444], ["O", 0.0435, 0.7716, 0.7726], ["O", 0.7912, 0.3279, 0.7516], ["O", 0.0682, 0.8854, 0.5213], ["O", 0.0461, 0.2698, 0.3432], ["O", 0.8507, 0.9489, 0.3358], ["O", 0.1555, 0.9193, 0.8627], ["La", 0.4341, 0.763, 0.8093], ["O", 0.2971, 0.6568, 0.4117], ["Sc", 0.8285, 0.1187, 0.3108], ["O", 0.7519, 0.3259, 0.5755], ["La", 0.4261, 0.3944, 0.8418], ["O", 0.6211, 0.9962, 0.2932], ["La", 0.4865, 0.4691, 0.2937], ["O", 0.164, 0.2576, 0.8304], ["O", 0.0714, 0.5952, 0.5226], ["La", 0.4453, 0.7043, 0.4849], ["La", 0.1442, 0.1063, 0.3672], ["O", 0.7502, 0.1767, 0.3784], ["O", 0.3439, 0.8682, 0.4876], ["O", 0.0055, 0.461, 0.4157], ["La", 0.8462, 0.4033, 0.4932], ["La", 0.2127, 0.8087, 0.5654], ["O", 0.0075, 0.7717, 0.2226], ["O", 0.5341, 0.6423, 0.8634], ["O", 0.2428, 0.3427, 0.4338], ["O", 0.0882, 0.2278, 0.5759], ["Sc", 0.7873, 0.0565, 0.432], ["O", 0.5574, 0.288, 0.664], ["La", 0.8143, 0.5317, 0.7823], ["O", 0.6731, 0.3912, 0.36], ["La", 0.8298, 0.7786, 0.506], ["La", 0.8162, 0.704, 0.3642], ["O", 0.0628, 0.7767, 0.6368], ["Sc", 0.1232, 0.7306, 0.8417], ["O", 0.6597, 0.8454, 0.5429], ["O", 0.3705, 0.5103, 0.771], ["La", 0.1339, 0.398, 0.7529], ["O", 0.3884, 0.9487, 0.3539], ["O", 0.9373, 0.5631, 0.8649], ["O", 0.5715, 0.6162, 0.3728], ["O", 0.9397, 0.1356, 0.2458], ["O", 0.3142, 0.1553, 0.5858], ["O", 0.9518, 0.6018, 0.3246], ["O", 0.7374, 0.6372, 0.5827], ["O", 0.5327, 0.2955, 0.8944], ["O", 0.1895, 0.6326, 0.7838], ["O", 0.3091, 0.7882, 0.8723], ["La", 0.4953, 0.4752, 0.7014], ["O", 0.9884, 0.0851, 0.7343], ["La", 0.1552, 0.1303, 0.505], ["La", 0.6774, 0.0615, 0.5734], ["Sc", 0.8636, 0.7268, 0.6439], ["O", 0.299, 0.5259, 0.3191], ["O", 0.3114, 0.1295, 0.4423], ["O", 0.0736, 0.8537, 0.3799], ["O", 0.5464, 0.0231, 0.83], ["O", 0.5948, 0.8913, 0.4261], ["O", 0.087, 0.5053, 0.6754], ["O", 0.7903, 0.5706, 0.6948], ["La", 0.9101, 0.9191, 0.2473], ["La", 0.1626, 0.8177, 0.3035], ["La", 0.8225, 0.3741, 0.6622], ["O", 0.2301, 0.3415, 0.6836], ["O", 0.4367, 0.8966, 0.7339], ["Sc", 0.5635, 0.6864, 0.5973], ["La", 0.5568, 0.1659, 0.3118], ["O", 0.1247, 0.9971, 0.2875], ["La", 0.1956, 0.765, 0.7092], ["La", 0.1096, 0.375, 0.2593], ["La", 0.4893, 0.7892, 0.3476], ["O", 0.5851, 0.333, 0.2412], ["Sc", 0.8582, 0.3978, 0.3586], ["O", 0.367, 0.1499, 0.8119], ["O", 0.1093, 0.5932, 0.2387], ["La", 0.1102, 0.1086, 0.6498], ["La", 0.5381, 0.145, 0.7617], ["H", 0.3274, 0.3573, 0.1953], ["H", 0.5474, 0.2947, 0.2075], ["H", 0.1505, 0.625, 0.2049], ["H", 0.066, 0.7941, 0.1924], ["H", 0.5707, 0.6788, 0.8973], ["H", 0.1062, 0.2373, 0.8607], ["H", 0.5886, 0.341, 0.9245], ["H", 0.915, 0.5227, 0.899]]}, "structure_after_r2scan": {"lattice_angstrom": [[11.0, 0.0, 0.0], [-5.5, 9.526, 0.0], [0.0, 0.0, 25.794]], "sites_fractional": [["Mo", 0.2592, 0.7089, 0.0582], ["S", 0.9249, 0.3745, 0.999], ["S", 0.9253, 0.3762, 0.1204], ["Mo", 0.4249, 0.0416, 0.0598], ["S", 0.0915, 0.7089, 0.9976], ["S", 0.0937, 0.7096, 0.1177], ["Mo", 0.2587, 0.2101, 0.0598], ["S", 0.9241, 0.8755, 0.9982], ["S", 0.9249, 0.877, 0.1192], ["Mo", 0.4249, 0.5424, 0.0603], ["S", 0.0925, 0.2102, 0.9989], ["S", 0.091, 0.2089, 0.12], ["Mo", 0.5924, 0.8761, 0.0596], ["S", 0.2591, 0.5413, 0.9985], ["S", 0.2583, 0.5434, 0.1203], ["Mo", 0.5909, 0.3746, 0.0592], ["S", 0.2582, 0.0436, 0.9994], ["S", 0.2574, 0.0415, 0.1202], ["Mo", 0.7583, 0.7092, 0.0594], ["S", 0.4244, 0.3771, 0.9995], ["S", 0.426, 0.3756, 0.1204], ["Mo", 0.9247, 0.0428, 0.0589], ["S", 0.5912, 0.7087, 0.9993], ["S", 0.5928, 0.7098, 0.1206], ["Mo", 0.7589, 0.2079, 0.0603], ["S", 0.4266, 0.8762, 0.9986], ["S", 0.4244, 0.8744, 0.1199], ["Mo", 0.9252, 0.5421, 0.0589], ["S", 0.5931, 0.2074, 0.9999], ["S", 0.5912, 0.2079, 0.1204], ["Mo", 0.0911, 0.8757, 0.0587], ["S", 0.7575, 0.5417, 0.9987], ["S", 0.7583, 0.5418, 0.1195], ["Mo", 0.0923, 0.3763, 0.0597], ["S", 0.7581, 0.0425, 0.9987], ["S", 0.7587, 0.0413, 0.1207], ["La", 0.1151, 0.0054, 0.7879], ["O", 0.721, 0.1305, 0.488], ["La", 0.0893, 0.7017, 0.4402], ["O", 0.4155, 0.4567, 0.6135], ["La", 0.4568, 0.3795, 0.4261], ["O", 0.5632, 0.399, 0.78], ["O", 0.2533, 0.0168, 0.7046], ["O", 0.3507, 0.249, 0.3377], ["O", 0.4312, 0.9618, 0.6024], ["O", 0.4963, 0.5209, 0.5038], ["O", 0.5679, 0.2899, 0.4808], ["Sc", 0.1508, 0.4325, 0.3873], ["O", 0.6053, 0.6965, 0.6709], ["La", 0.8074, 0.504, 0.248], ["O", 0.7401, 0.118, 0.6583], ["O", 0.9091, 0.9948, 0.4552], ["O", 0.7092, 0.641, 0.2758], ["La", 0.3771, 0.0188, 0.8863], ["O", 0.2765, 0.3547, 0.2215], ["La", 0.7283, 0.9372, 0.7025], ["O", 0.8481, 0.9091, 0.6335], ["Sc", 0.3847, 0.0855, 0.642], ["La", 0.1834, 0.4311, 0.6089], ["O", 0.3464, 0.6505, 0.5749], ["La", 0.5284, 0.3615, 0.5635], ["O", 0.8232, 0.6077, 0.4493], ["O", 0.8152, 0.3081, 0.2856], ["La", 0.456, 0.0482, 0.4456], ["O", 0.0288, 0.7571, 0.7758], ["O", 0.7799, 0.316, 0.7525], ["O", 0.0473, 0.8691, 0.5192], ["O", 0.0131, 0.2559, 0.3417], ["O", 0.8152, 0.9379, 0.3362], ["O", 0.139, 0.9053, 0.8662], ["La", 0.4181, 0.7482, 0.8106], ["O", 0.2667, 0.6417, 0.4094], ["Sc", 0.7898, 0.103, 0.3085], ["O", 0.7253, 0.3063, 0.5756], ["La", 0.4053, 0.378, 0.8393], ["O", 0.5845, 0.9827, 0.2905], ["La", 0.4526, 0.4543, 0.2936], ["O", 0.1409, 0.2417, 0.8277], ["O", 0.0433, 0.5821, 0.5224], ["La", 0.4139, 0.685, 0.485], ["La", 0.114, 0.0935, 0.3682], ["O", 0.7139, 0.1607, 0.3773], ["O", 0.3137, 0.8479, 0.4886], ["O", 0.9758, 0.4442, 0.4156], ["La", 0.8217, 0.3872, 0.4934], ["La", 0.1851, 0.7937, 0.5671], ["O", 0.9631, 0.7471, 0.2184], ["O", 0.5284, 0.629, 0.8624], ["O", 0.211, 0.3257, 0.4311], ["O", 0.0668, 0.2067, 0.5764], ["Sc", 0.7609, 0.0389, 0.43], ["O", 0.5362, 0.2707, 0.6653], ["La", 0.8014, 0.5174, 0.7819], ["O", 0.6454, 0.3842, 0.3541], ["La", 0.8072, 0.7646, 0.5077], ["La", 0.7823, 0.6859, 0.3667], ["O", 0.0365, 0.7839, 0.64], ["Sc", 0.1073, 0.7154, 0.8448], ["O", 0.6294, 0.8209, 0.5407], ["O", 0.357, 0.4987, 0.7715], ["La", 0.1181, 0.3908, 0.7523], ["O", 0.3533, 0.9334, 0.3545], ["O", 0.9197, 0.5493, 0.869], ["O", 0.535, 0.5967, 0.3732], ["O", 0.9032, 0.1162, 0.2427], ["O", 0.2892, 0.1283, 0.5863], ["O", 0.925, 0.5881, 0.3266], ["O", 0.7133, 0.6144, 0.5825], ["O", 0.4984, 0.2837, 0.9048], ["O", 0.1747, 0.6209, 0.7864], ["O", 0.293, 0.7731, 0.8766], ["La", 0.4805, 0.4545, 0.7011], ["O", 0.9526, 0.0283, 0.7331], ["La", 0.1286, 0.1118, 0.505], ["La", 0.6608, 0.0423, 0.5734], ["Sc", 0.827, 0.7139, 0.6451], ["O", 0.2683, 0.512, 0.315], ["O", 0.2878, 0.1181, 0.4419], ["O", 0.0411, 0.842, 0.3789], ["O", 0.5303, 0.0097, 0.8313], ["O", 0.5658, 0.8762, 0.4259], ["O", 0.0725, 0.4997, 0.6765], ["O", 0.7701, 0.5547, 0.6958], ["La", 0.8766, 0.8999, 0.2504], ["La", 0.1325, 0.8055, 0.3056], ["La", 0.8013, 0.3603, 0.6614], ["O", 0.199, 0.3127, 0.6859], ["O", 0.4265, 0.876, 0.7348], ["Sc", 0.537, 0.6604, 0.5948], ["La", 0.518, 0.1509, 0.3126], ["O", 0.0945, 0.9828, 0.2853], ["La", 0.176, 0.7524, 0.7097], ["La", 0.0756, 0.3559, 0.2594], ["La", 0.458, 0.7738, 0.3479], ["O", 0.549, 0.318, 0.2394], ["Sc", 0.8269, 0.38, 0.3593], ["O", 0.3521, 0.1348, 0.8135], ["O", 0.0671, 0.5663, 0.2319], ["La", 0.0811, 0.0745, 0.6488], ["La", 0.522, 0.1282, 0.7603], ["H", 0.2692, 0.2666, 0.2116], ["H", 0.5032, 0.2888, 0.2062], ["H", 0.1223, 0.6086, 0.2013], ["H", 0.0371, 0.7552, 0.1963], ["H", 0.5808, 0.6726, 0.8934], ["H", 0.0768, 0.218, 0.8564], ["H", 0.5911, 0.3454, 0.9181], ["H", 0.9033, 0.4848, 0.8968]]}, "definitions": "The barrier for holes is the channel's valence edge less the insulator's, and that for electrons is the insulator's conduction edge less the channel's. By our own rule, the glass's valence edge passes over one filled level for every 20 anions, which in oxides usually puts it 0.2 to 0.7 eV under the highest, and with nitrogen can put it further. Its conduction edge passes over up to as many empty levels that are spread over fewer than ten atoms.", "run_times": ["r²SCAN and HSE06 on the channel in our DFT code, 2 runs (3 to 12 atoms): 8 to 30 s each on 16 vCPUs (AMD EPYC, Intel Xeon).", "melt, quench and vibrations of the glass with PET-MAD, 6 runs (100 atoms): 1,864 to 2,225 s each on 4 vCPUs (AMD EPYC).", "r²SCAN relaxation of the glass in our DFT code, 6 runs (100 atoms): 293 to 573 s each on 16 vCPUs (AMD EPYC, Intel Xeon).", "levels of the glass in our DFT code, once with HSE06 and twice with dielectric-dependent PBE0, 6 runs (100 atoms): 297 to 589 s each on 16 vCPUs (AMD EPYC, Intel Xeon).", "melt and quench of the film with PET-MAD, 16 runs (112 atoms): 805 to 1,923 s each on 4 vCPUs (AMD EPYC, Intel Xeon).", "relaxation of the sheet on the film with PET-MAD and D3, 16 runs (148 atoms): 328 to 541 s each on 4 vCPUs (AMD EPYC).", "r²SCAN+rVV10 relaxation of the stack in our DFT code, 15 runs (148 atoms): 87 to 281 s each on 16 vCPUs (AMD EPYC, Intel Xeon).", "r²SCAN+rVV10 relaxation of the stack in our DFT code, with no result as it stopped with an error, 2 runs: 368 to 501 s each on 16 vCPUs (AMD EPYC, Intel Xeon)."]}